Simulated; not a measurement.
{"formula": "MnSnMoO6", "space_group": "P4_2nm", "property": "relaxed structure and formation energy", "method": {"name": "r²SCAN+U (U = 1.7 eV on Mn and 2.7 eV on Mo)", "program": "dft", "known_error": "On oxides and halides with a U in our tests, it missed measured formation enthalpies by 0.03 eV per atom and volumes by 1% on average. Its competing phases and elements may have used one too. Put on one zero, their energies agreed within 0.13 meV per atom in nine of ten, but about one magnetic run in fifty ended in another state."}, "notes": ["A learned potential took the relaxation's first steps, and DFT finished it. No distortion of lower symmetry was looked for, except any that an order of spins or orbitals brings, so the crystal may be unstable against one.", "The values with spin–orbit coupling rest on a further run, with no atom moved and the spins started along c. All the others leave it out.", "The hull is built from a list of measured and predicted phases of these elements, in the same method. Most of those were relaxed by a learned potential and then loosely by DFT, which in a few left the potential's cell as it was.", "The energies of the metals with a U, and of O₂, F₂ and Cl₂, each have a shift that is fitted to measured formation enthalpies.", "A label such as O1 counts that element's sites, in the structure's order.", "Our list of phases has no other structure of this formula, so none was compared.", "The gap in r²SCAN+U may be too narrow, but a U on Mo or W can also open a gap in a crystal that is really a metal.", "r²SCAN+U can choose the wrong magnetic order, or give one to a crystal that really has none."], "caution": "Some of these results are doubtful; see the notes after them.", "structure": {"cell": {"a": 4.595, "c": 9.543}, "sites": [["Mn", "2a", 0, 0, 0], ["Sn", "2a", 0, 0, 0.3335], ["Mo", "2a", 0, 0, 0.6673], ["O", "4c", 0.1909, 0.1909, 0.8275], ["O", "4c", 0.2012, 0.2012, 0.5035], ["O", "4c", 0.2068, 0.2068, 0.1668]], "relaxed_in": "r²SCAN+U (U = 1.7 eV on Mn and 2.7 eV on Mo)", "before_relaxation": {"source": "a calculated one from the Alexandria database", "space_group": "P4_2nm", "cell": {"a": 4.67, "c": 9.677}, "sites": [["Mn", "2a", 0, 0, 0], ["Sn", "2a", 0, 0, 0.3328], ["Mo", "2a", 0, 0, 0.6672], ["O", "4c", 0.1908, 0.1908, 0.8273], ["O", "4c", 0.1999, 0.1999, 0.5035], ["O", "4c", 0.2056, 0.2056, 0.1664]]}}, "values": {"formation_energy_eV_per_atom": -1.965, "energy_above_hull_meV_per_atom": 69, "band_gap_eV": 0.81, "gap_is_direct": false, "least_direct_gap_eV": 0.86, "density_g_per_cm3": 6.03, "volume_Å3_per_atom": 11.19, "magnetic_order": "ferromagnetic", "kind_of_order_is_decided_in_this_method": true, "net_moment_μB_per_formula_unit": 5.0, "formation_energy_with_spin_orbit_eV_per_atom": -1.962, "band_gap_with_spin_orbit_eV": 0.81, "dimensions_of_bonding": 3, "is_polar": true, "nearest_neighbours_Å": {"Mo–O": 1.91, "Mn–O": 1.94, "Sn–O": 2.01}, "neighbours": {"Mn": "6 O (2 at 1.94, 2 at 2.06 and 2 at 2.08 Å) [MnO₆ octahedron, angles 74 to 103°]", "Sn": "6 O (2 at 2.01 and 4 at 2.08 Å) [SnO₆ octahedron, angles 78 to 101°]", "Mo": "6 O (2 at 1.91, 2 at 1.97 and 2 at 2.04 Å) [MoO₆ octahedron, angles 78 to 101°]", "O1": "1 Mo at 1.97 Å, 1 Sn at 2.01 Å and 1 Mn at 2.06 Å", "O2": "1 Mn at 1.94 Å, 1 Mo at 2.04 Å and 1 Sn at 2.08 Å", "O3": "1 Mo at 1.91 Å, 1 Sn at 2.08 Å and 1 Mn at 2.08 Å"}, "shortest_distances_of_other_pairs_Å": {"Mn–Mo": 3.18, "Mn–Sn": 3.18, "Sn–Mo": 3.19}, "lowest_mixture_of_other_formulas": [{"formula": "MnMoO4", "space_group": "P2/c", "share_of_atoms": 0.667, "formation_energy_eV_per_atom": -2.067, "structure_is_from": "the Materials Project"}, {"formula": "SnO2", "space_group": "P4_2/mnm", "share_of_atoms": 0.333, "formation_energy_eV_per_atom": -1.968, "structure_is_from": "the Materials Project"}], "energy_above_that_mixture_meV_per_atom": 69}, "notes_on_the_results": {"notes": ["Through its 6 O, Mn shares edges with 1 Sn and 1 Mo, and corners with 4 Sn and 4 Mo. Through its 6 O, Sn shares edges with 1 Mn and 1 Mo, and corners with 4 Mn and 4 Mo. Through its 6 O, Mo shares edges with 1 Mn and 1 Sn, and corners with 4 Mn and 4 Sn.", "The formation energy is relative to Mn's fitted energy, grey Sn, Mo's fitted energy and O₂'s fitted energy.", "The MnMoO₄ in the mixture lies 17 meV per atom below a measured form, which is in space group C2/m (COD 1527061).", "Occupations of the d shells' natural orbitals, out of 1 for each spin, with U = 1.7 eV on Mn and 2.7 eV on Mo: Mn, majority 1.00, 0.99 × 2, 0.97, 0.50 and minority 0.21, 0.15, 0.07, 0.06, 0.03; Mo, majority 0.93, 0.41, 0.38 × 2, 0.36 and minority 0.38, 0.36, 0.29, 0.27, 0.14.", "The electrons with a U may settle in several states, and this is the lowest that a search found in this cell.", "The band gap is indirect, from a point near k = (0.5, 0.23, 0.5) to Γ. Both edges of the gap belong to the majority spin. The least direct gap within one spin lies at Γ. Here k is in the reciprocal axes of the conventional cell."]}, "run_times": {"relaxation_and_ground_state": ["The learned potential PET-OMat, first guess at the structure, which DFT may not use (18 atoms): 11 s on 4 vCPUs (AMD EPYC).", "r²SCAN+U single point, 13 runs (18 atoms, spin-polarised): from 16 s (32 k-points, light settings) to 53 s (200 k-points) on 4 vCPUs (AMD EPYC), summing to 6.3 min.", "r²SCAN+U single point, 13 runs (spin-polarised): from 12 s (36 atoms, 75 k-points, light settings) to 1.7 min (36 atoms, 96 k-points) on 16 vCPUs (AMD EPYC), summing to 6.5 min.", "r²SCAN+U search for the lowest filling of the orbitals, 2 runs (18 atoms, 16 k-points, spin-polarised, light settings): 14 to 27 s each on 4 vCPUs (AMD EPYC).", "r²SCAN+U relaxation, 3 runs (spin-polarised): from 23 s (18 atoms, 100 k-points, 6 steps) to 67 s (36 atoms, 75 k-points, 5 steps) on 16 vCPUs (AMD EPYC), summing to 2.2 min.", "r²SCAN+U single point with band energies, 3 runs (18 atoms, 200 k-points, spin-polarised): from 21 s (bands at 14 k-points) to 30 s (bands at 74 k-points) on 16 vCPUs (AMD EPYC), summing to 75 s.", "r²SCAN+U single point with band energies (18 atoms, 64 k-points, bands at 16 k-points, spin-polarised): 27 s on 4 vCPUs (AMD EPYC).", "r²SCAN+U+SOC single point with band energies (18 atoms, 64 k-points, bands at 16 k-points): 91 s on 16 vCPUs (AMD EPYC).", "Together these used 3.6 vCPU-hours."]}}